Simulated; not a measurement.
{"formula": "Mg4RhPt", "space_group": "C2/m", "property": "plasma frequency and Fermi velocity", "method": {"name": "r²SCAN", "program": "The DFT code and BoltzTraP2 26.3.1", "known_error": "In our tests on 28 metals, its plasma frequencies missed the measured ones by 13% in the median and were mostly too high, most of all in the magnets Fe and FeSn, at 1.7 and 2.6 times the measured."}, "notes": ["BoltzTraP2 interpolated the bands from 1513 irreducible k-points. The sums over the Fermi surface are at 300 K, without spin–orbit coupling. The plasma frequency is Drude's, unscreened. All electrons are taken to have one mean free path λ, which isn't calculated. Correlations that make electrons heavier are left out."], "structure": {"cell": {"a": 10.702, "b": 3.232, "c": 6.24, "beta": 106.96}, "sites": [["Mg", "4i", 0.3556, 0, 0.1749], ["Mg", "4i", 0.3565, 0, 0.6812], ["Rh", "2a", 0, 0, 0], ["Pt", "2c", 0, 0, 0.5]], "relaxed_in": "r²SCAN", "starting_structure": "a calculated one from the Alexandria database"}, "values": {"plasma_frequency_eV": 4.85, "rms_fermi_velocity_1e5_m_per_s": 7.57, "resistivity_times_mean_free_path_1e-16_ohm_m2": 17.5, "lowest_plasma_frequency_eV": 4.04, "highest_plasma_frequency_eV": 5.67, "resistivity_times_mean_free_path_along_best_axis_1e-16_ohm_m2": 14.4, "resistivity_times_mean_free_path_along_worst_axis_1e-16_ohm_m2": 23.5}, "ground_state": {"method": "r²SCAN", "program": "dft", "energy_above_hull_meV_per_atom": 34, "magnetic_order": "none"}, "notes_on_the_results": {"notes": ["The plasma frequency is 5.67 eV at 2° from the normal to the bc plane, 4.69 along b and 4.04 at 2° from c, with a root mean square of 4.85. On their own k-mesh, these sums have 0.27 states per eV and atom at the Fermi level.", "The resistivity times λ is 14.4 × 10⁻¹⁶ Ω m² normal to the bc plane, 16.9 along b and 23.5 along c, with a harmonic mean of 17.5."]}, "run_times": {"this_property": ["r²SCAN single point with band energies, 5 runs (6 atoms, 525 k-points): from 7 s (bands at 320 k-points) to 13 s (bands at 1,513 k-points) on 16 vCPUs (AMD EPYC), summing to 46 s.", "BoltzTraP2, band interpolation and Boltzmann transport, 3 runs (6 atoms): from 9 s (3 bands, 218 irreducible k-points) to 15 s (5 bands, 1,513 irreducible k-points) on 4 vCPUs (AMD EPYC), summing to 35 s.", "Together these used 15 vCPU-minutes."]}}